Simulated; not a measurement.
{"formula": "Zr3PdPt2Ga2Al", "space_group": "Amm2", "property": "relaxed structure and formation energy", "method": {"name": "r²SCAN", "program": "dft", "known_error": "On alloys and other crystals with few anions or none in our tests, it missed measured formation enthalpies by 0.05 eV per atom and volumes by 1.5% on average. Its competing phases and elements may have used any of our builds. Put on one zero, their energies agreed within 0.13 meV per atom in nine of ten, but about one magnetic run in fifty ended in another state."}, "notes": ["A learned potential took the relaxation's first steps, and DFT finished it. No distortion of lower symmetry was looked for, except any that an order of spins or orbitals brings, so the crystal may be unstable against one.", "The values with spin–orbit coupling rest on a further run, with no atom moved. All the others leave it out.", "The hull is built from a list of measured and predicted phases of these elements, in the same method. Most of those were relaxed by a learned potential and then loosely by DFT, which in a few left the potential's cell as it was.", "In our tests the cohesive energies of 22 transition metals missed by 0.4 eV per atom on average, and a compound carries its elements' errors in proportion.", "The states at the Fermi level are averaged over about 0.1 eV.", "A label such as Zr1 counts that element's sites, in the structure's order.", "Our list of phases has no other structure of this formula, so none was compared."], "structure": {"cell": {"a": 3.576, "b": 12.452, "c": 7.111}, "sites": [["Zr", "2a", 0, 0, 0], ["Zr", "4d", 0, 0.2018, 0.4001], ["Pd", "2a", 0, 0, 0.6001], ["Pt", "4e", 0.5, 0.1638, 0.1042], ["Ga", "4e", 0.5, 0.1324, 0.7293], ["Al", "2b", 0.5, 0, 0.3441]], "relaxed_in": "r²SCAN", "before_relaxation": {"source": "a calculated one from the Open Quantum Materials Database", "space_group": "Amm2", "cell": {"a": 3.577, "b": 12.542, "c": 7.186}, "sites": [["Zr", "2a", 0, 0, 0], ["Zr", "4d", 0, 0.2014, 0.4021], ["Pd", "2a", 0, 0, 0.5993], ["Pt", "4e", 0.5, 0.164, 0.1058], ["Ga", "4e", 0.5, 0.1323, 0.7319], ["Al", "2b", 0.5, 0, 0.3423]]}}, "values": {"formation_energy_eV_per_atom": -1.004, "energy_above_hull_meV_per_atom": 8, "cohesive_energy_eV_per_atom": 5.65, "band_gap_eV": 0.0, "states_at_fermi_level_per_eV_per_atom": 0.23, "unenhanced_sommerfeld_coefficient_mJ_per_K2_per_mol_of_atoms": 0.55, "density_g_per_cm3": 9.83, "volume_Å3_per_atom": 17.59, "magnetic_order": "none", "formation_energy_with_spin_orbit_eV_per_atom": -1.003, "band_gap_with_spin_orbit_eV": 0.0, "states_at_fermi_level_with_spin_orbit_per_eV_per_atom": 0.24, "dimensions_of_bonding": 3, "is_polar": true, "nearest_neighbours_Å": {"Pd–Al": 2.55, "Pd–Ga": 2.6, "Pt–Al": 2.66, "Zr–Pt": 2.8}, "neighbours": {"Zr1": "4 Pt at 2.81 Å, 1 Pd at 2.84 Å, 2 Al at 3.03 Å, 4 Ga at 3.10 Å and 2 Zr at 3.58 Å", "Zr2": "4 Pt (2 at 2.80 and 2 at 2.85 Å), 1 Pd at 2.89 Å, 4 Ga (2 at 2.99 and 2 at 3.07 Å), 2 Al at 3.11 Å and 2 Zr at 3.58 Å", "Pd": "2 Al at 2.55 Å, 4 Ga at 2.60 Å and 3 Zr (1 at 2.84 and 2 at 2.89 Å)", "Pt": "1 Al at 2.66 Å, 2 Ga at 2.69 Å and 6 Zr (2 at 2.80, 2 at 2.81 and 2 at 2.85 Å)", "Ga": "2 Pd at 2.60 Å, 2 Pt at 2.69 Å and 6 Zr (2 at 2.99, 2 at 3.07 and 2 at 3.10 Å)", "Al": "2 Pd at 2.55 Å, 2 Pt at 2.66 Å and 6 Zr (2 at 3.03 and 4 at 3.11 Å)"}, "shortest_distances_of_other_pairs_Å": {"Ga–Al": 3.2, "Ga–Ga": 3.3, "Pd–Pd": 3.58, "Pt–Pt": 3.58, "Al–Al": 3.58}, "lowest_mixture_of_other_formulas": [{"formula": "ZrPtAl", "space_group": "P-62c", "share_of_atoms": 0.333, "formation_energy_eV_per_atom": -1.139, "structure_is_from": "the Materials Project"}, {"formula": "ZrPdGa", "space_group": "P2_1/m", "share_of_atoms": 0.333, "formation_energy_eV_per_atom": -0.814, "structure_is_by_analogy": true}, {"formula": "ZrPtGa", "space_group": "P-62c", "share_of_atoms": 0.333, "formation_energy_eV_per_atom": -1.08, "structure_is_from": "the Materials Project"}], "energy_above_that_mixture_meV_per_atom": 8}, "notes_on_the_results": {"notes": ["The formation energy is relative to ω-Zr (lower in r²SCAN than its usual form), fcc Pd (ferromagnetic in r²SCAN, unlike the real metal; the moments lower that metal by about 10 meV per Pd atom), fcc Pt, α-Ga and fcc Al.", "No lower state came from starting with parallel spins."]}, "run_times": {"relaxation_and_ground_state": ["The learned potential PET-MAD, first guess at the structure, which DFT may not use (9 atoms): 15 s on 4 vCPUs (AMD EPYC).", "r²SCAN single point, 5 runs (9 atoms): from 11 s (210 k-points, light settings) to 42 s (576 k-points) on 4 vCPUs (AMD EPYC), summing to 1.9 min.", "r²SCAN relaxation (9 atoms, 256 k-points, 5 steps): 14 s on 16 vCPUs (AMD EPYC).", "r²SCAN single point with band energies (9 atoms, 288 k-points, bands at 228 k-points): 17 s on 16 vCPUs (AMD EPYC).", "r²SCAN single point with density of states (9 atoms, 128 k-points, 1,024-point k-mesh for the density of states): 14 s on 16 vCPUs (AMD EPYC).", "r²SCAN+SOC single point with density of states (9 atoms, 128 k-points, 1,024-point k-mesh for the density of states): 34 s on 16 vCPUs (AMD EPYC).", "Together these used 30 vCPU-minutes."]}}